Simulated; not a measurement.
{"formula": "Ag2RhIn", "space_group": "P4/mmm", "property": "electric field gradients and quadrupole couplings", "method": {"name": "r²SCAN", "program": "dft", "known_error": "In our tests on 74 crystals, 83 quadrupole couplings of various elements lay typically 10% from the measured ones, and within 25% four times in five, though small ones can be far off."}, "notes": ["The gradients are for atoms at rest. Vzz is the tensor's principal value of largest size. A coupling is the size of eQVzz/h, for the isotope's tabulated quadrupole moment Q (Stone, IAEA, INDC(NDS)-0833, 2021).", "Spin–orbit coupling is left out, which can move the gradients at and beside In. In our tests it moved some heavy elements' by next to nothing, and Bi's in Bi₂Se₃ by over half."], "caution": "Some of these results are doubtful; see the notes after them.", "structure": {"cell": {"a": 3.929, "c": 4.38}, "sites": [["Ag", "2e", 0, 0.5, 0.5], ["Rh", "1a", 0, 0, 0], ["In", "1c", 0.5, 0.5, 0]], "relaxed_in": "r²SCAN", "starting_structure": "a calculated one from the Alexandria database"}, "values": {"sites": {"Ag": {"Vzz_1e21_V_per_m2": 7.91, "asymmetry": 0.49}, "Rh": {"Vzz_1e21_V_per_m2": -5.09, "asymmetry": 0.0}, "In": {"Vzz_1e21_V_per_m2": 10.0, "asymmetry": 0.0, "Vzz_axis": "along c", "isotope": "115In", "quadrupole_coupling_size_MHz": 187, "highest_NQR_line_MHz": 31.2}}}, "ground_state": {"method": "r²SCAN", "program": "dft", "energy_above_hull_meV_per_atom": 108, "magnetic_order": "none"}, "notes_on_the_results": {"notes": ["By Löwdin's projections, In's p orbital along the axis of Vzz holds 0.77 electrons, and the two across it 0.77 each on average. These counts move charge from anions to cations, so they compare only between sites with like neighbours, and to about 0.03 electron. In our tests an imbalance of under 0.2 electron followed the gradient poorly.", "At Ag and Rh, a coarser mesh of k-points may change the gradient by up to a quarter, or by 0.04 × 10²¹ V/m² where it is small."]}, "run_times": {"this_property": ["r²SCAN single point with electric field gradients (4 atoms, 14,112 k-points): 18 s on 16 vCPUs (Intel Xeon).", "r²SCAN single point with electric field gradients (4 atoms, 5,850 k-points): 39 s on 4 vCPUs (Intel Xeon).", "r²SCAN single point (4 atoms, 3,136 k-points): 19 s on 4 vCPUs (Intel Xeon).", "Together these used 8.7 vCPU-minutes."]}}